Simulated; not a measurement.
{"formula": "ZrNiIn5", "space_group": "P4/mmm", "property": "optical response and colour of a metal", "method": {"name": "r²SCAN", "program": "dft", "known_error": "In our tests on 21 metals, its reflectance near 633 nm missed the measured one by 4 percentage points in the median, but by 19 to 28 in copper, TiN and AuAl₂, and in an earlier test by 38 in VN."}, "notes": ["The spectrum is that of independent particles, without local fields or spin–orbit coupling. The free electrons' damping isn't calculated, but taken as 0.1 eV. The transitions between bands are smeared by 0.1 eV, and their lifetimes, which would smooth peaks and dips, are left out.", "A reflectance is a flat surface's at normal incidence, and the colour is that of its mirror reflection in daylight. They and ε are means over polarisations. The film is free-standing and has that mean ε, and the sunlight is AM1.5G. The sphere is far smaller than the wavelength, and a value for a range is a mean over photon energy. The dip is the lowest clear local minimum from 390 to 750 nm, and its place is only rough.", "The lowest plasmon is taken as the first energy at which ε₁ rises through zero with an ε₂ under 2, or under 5 if that zero is sharp. The strongest peak of energy loss can lie far higher. Over 8 eV ε₁ often grazes zero, so the plasmon can be many eV wide, and another zero could have counted. Its energy hasn't been tested against measurement."], "structure": {"cell": {"a": 4.487, "c": 7.328}, "sites": [["Zr", "1a", 0, 0, 0], ["Ni", "1b", 0, 0, 0.5], ["In", "1c", 0.5, 0.5, 0], ["In", "4i", 0, 0.5, 0.3007]], "relaxed_in": "r²SCAN", "starting_structure": "a calculated one from the Alexandria database"}, "values": {"unscreened_plasma_energy_of_free_electrons_eV": 4.77, "least_unscreened_plasma_energy_over_polarisations_eV": 3.7, "polarisation_of_plasmon_and_onset": "across c", "lowest_plasmon_eV": 12.64, "interband_onset_eV": null, "reflectance_percent": {"450 nm": 59, "550 nm": 58, "633 nm": 55, "650 nm": 55}, "permittivity_at_633_nm": {"ε1": 2.0, "ε2": 24}, "dip_in_reflectance": {"wavelength_nm": 610, "reflectance_percent": 55}, "interband_ε2": {"0.5 eV": 55, "0.75 eV": 44, "1 eV": 27, "1.25 eV": 26, "1.5 eV": 31, "2 eV": 24, "3 eV": 17, "5 eV": 9.6}, "colour_CIELAB": {"L*": 81, "a*": -3, "b*": -1, "C*": 4}, "sunlight_absorbed_by_an_opaque_piece_percent": 38, "daylight_through_a_10_nm_film_percent": 16, "width_of_hyperbolic_range_eV": 0.0, "absorption_of_a_small_sphere_in_water_um2_per_um3": {"400 to 700 nm": 12, "700 to 1350 nm": 5.2}, "mean_interband_ε2_from_800_to_2500_nm": 34}, "ground_state": {"method": "r²SCAN", "program": "dft", "energy_above_hull_meV_per_atom": 52, "magnetic_order": "none"}, "notes_on_the_results": {"notes": ["The free electrons' plasma energy is 4.77 eV (5.2 across c and 3.7 along c). The plasmon is given for light polarised across c, where the crystal conducts best. That polarisation's ε₁ first rises through zero at 1.67 eV, but with an ε₂ of 19 that is too damped to count as a plasmon. The lowest zero that is sharp, or has little loss, is the plasmon at 12.64 eV.", "For light polarised across c, the ε₂ of the transitions between bands is already over 1 at 0.3 eV, the lowest energy that is looked at, so no onset is given. A clear window, in which it stays under 1 just above the plasmon, is looked for only where the plasmon lies under 5 eV.", "At 633 nm, by axis, ε is 3.6 + 21i across c and −1.2 + 31i along c. Depending on the polarisation, it reflects 52% across c and 61% along c, a contrast of 9 points.", "The absorption of a small sphere of it in water has no strong, clear peak between 0.5 and 5 eV, but rises to 49 μm² per μm³ by 5 eV. The sphere's plasmon needs ε₁ near −3.5 and a small ε₂.", "From 0.78 eV to 1.59 eV, ε₁ is negative for one polarisation and positive for another, and that is the widest of several such stretches. But to count as hyperbolic it has to be larger in size than ε₂ in both, and no such range is 0.05 eV wide. Within that stretch it comes nearest at 1.18 eV, where ε is −10 + 22i across c and 16 + 36i along c."]}, "run_times": {"this_property": ["r²SCAN single point with independent-particle optics (7 atoms, 384 k-points, 192-point k-mesh for the optics, 102 bands, k·p interpolation between the k-points): 60 s on 4 vCPUs (AMD EPYC)."]}}